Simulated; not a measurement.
{"formula": "Sr4Ce3NpN8", "space_group": "R-3m", "property": "Bader charges", "method": {"name": "r²SCAN, with Bader's analysis of the density", "program": "our DFT code", "known_error": "In our tests on over 100 crystals, our DFT code's and VASP's mean charges of an element differed by 0.01 e in the median, and by about 0.3 e at most, in perchlorates, where our DFT code's match a calculation with all the electrons."}, "notes": ["A Bader charge is not an oxidation state: in a salt it's usually smaller, and in an alloy it also counts how the atoms share the space.", "Our own script averages the atoms' charges, and gives any maximum of the density on a bond between two like atoms of a non-metal or metalloid to those atoms.", "The values leave out spin–orbit coupling.", "The remaining notes are on the crystal's structure and ground state.", "A partly filled 5f shell has several states in r²SCAN, and a calculation can end in one that is up to 0.1 eV per atom above the lowest, with another gap and another ranking of the magnetic orders.", "The ground state's moments on neptunium are the spins alone, without the orbital moments that spin–orbit coupling brings. The real moments on neptunium, and their order, may be quite different, or they may vanish.", "r²SCAN puts the filled 5f levels of neptunium too high and the empty ones too low, so the real gap may be much wider than r²SCAN's.", "The ground state's two gaps alone don't show whether spin–orbit coupling has inverted the bands.", "With spin–orbit coupling a gap in r²SCAN is usually too narrow, unless the bands are inverted, so it needn't be nearer the real one than the gap without.", "r²SCAN can choose the wrong magnetic order, or give one to a crystal that really has none."], "structure": {"cell": {"a": 7.249, "c": 17.963}, "sites": [["Sr", "3a", 0, 0, 0], ["Sr", "9e", 0.5, 0, 0], ["Ce", "9d", 0.5, 0, 0.5], ["Np", "3b", 0, 0, 0.5], ["N", "6c", 0, 0, 0.2353], ["N", "18h", 0.1638, 0.8362, 0.5688]], "relaxed_in": "r²SCAN", "starting_structure": "a calculated one from the Alexandria database"}, "values": {"mean_charges_e": {"Sr": 1.43, "Ce": 1.98, "Np": 2.11, "N": -1.72}, "mean_basin_volumes_Å3": {"Sr": 17.6, "Ce": 17.1, "Np": 17.6, "N": 16.7}}, "ground_state": {"method": "r²SCAN", "program": "our DFT code", "energy_above_hull_meV_per_atom": 8, "magnetic_order": "ferromagnetic"}, "run_times": {"this_property": ["Our DFT code, r²SCAN single point with Bader charges (16 atoms, 196 k-points, spin-polarised): 39 s on 16 vCPUs (Intel Xeon)."]}}